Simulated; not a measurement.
{"formula": "Sr4CaTe5", "space_group": "I4/mmm", "property": "band gap", "method": {"name": "HSE06, without phonons or spin–orbit coupling, but for the values that name the coupling", "program": "dft", "known_error": "In our tests on 150 semiconductors to which it gave 1 to 4 eV, HSE06 missed the measured gap by 0.3 eV on average, and was up to about 1 eV too narrow in ionic ones."}, "notes": ["HSE06's band edges were sought on its k-mesh, at points where the ground state's bands lie at or near their edges, and where its own levels pointed to a narrower gap. So a place that symmetry doesn't fix is usually taken from those bands, and is only rough.", "The change that spin–orbit coupling makes to the gap is from HSE06 made self-consistent with it.", "In our tests on 16 gaps under 4 eV, HSE06 with the coupling was 0.2 eV narrower than measured on average, and it can be 1 eV narrower in an ionic crystal.", "Coordinates of k are in the reciprocal axes of the conventional cell."], "structure": {"cell": {"a": 4.676, "c": 33.005}, "sites": [["Sr", "4e", 0, 0, 0.199], ["Sr", "4e", 0, 0, 0.4011], ["Ca", "2a", 0, 0, 0], ["Te", "2b", 0, 0, 0.5], ["Te", "4e", 0, 0, 0.0974], ["Te", "4e", 0, 0, 0.3002]], "relaxed_in": "r²SCAN+rVV10", "starting_structure": "a calculated one from the Alexandria database"}, "values": {"band_gap_eV": 2.4, "gap_type": "indirect", "valence_top_at": "Γ", "conduction_bottom_at": "zone-boundary point k = (0, 0, 1)", "least_direct_gap_eV": 2.46, "least_direct_gap_at": "near k = (0, 0, 0.44)", "band_gap_with_spin_orbit_eV": 2.09, "least_direct_gap_with_spin_orbit_eV": 2.16}, "ground_state": {"method": "r²SCAN+rVV10", "program": "dft", "energy_above_hull_meV_per_atom": 10, "band_gap_eV": 2.03, "band_gap_with_spin_orbit_eV": 1.76, "magnetic_order": "none"}, "notes_on_the_results": {"notes": ["At their nearest, the two edges' k-points lie 0.19 Å⁻¹ apart."]}, "run_times": {"this_property": ["HSE06 single point with band energies, 2 runs (10 atoms, 25 k-points): 17 s (bands at 2 k-points) and 18 s (bands at 4 k-points) on 16 vCPUs (AMD EPYC).", "HSE06+SOC single point with band energies (10 atoms, 25 k-points, bands at 2 k-points): 69 s on 32 vCPUs (AMD EPYC).", "Together these used 46 vCPU-minutes."]}}